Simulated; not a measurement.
{"formula": "K2PmPuO6", "space_group": "Fm-3m", "property": "refractive index and optical absorption", "method": {"name": "r²SCAN by independent particles, moved to HSE06's gap, without excitons, local fields, phonons or spin–orbit coupling", "program": "our DFT code", "known_error": "We have no test on magnets or with 4f electrons held in the core, and in our tests on 54 other crystals with direct gaps over 1.2 eV, it missed the refractive index measured below the gap by 3% on average."}, "notes": ["Spin–orbit coupling, which is left out, splits a partly filled f shell, and may change the gap and this spectrum markedly.", "The onsets share the error of HSE06's gap. We have no test on such magnets, and in our tests on four magnetic dioxides of actinides HSE06 missed the measured gap by 0.3 eV on average.", "The remaining notes are on the crystal's structure and ground state.", "Pm is calculated as trivalent, with its 4f electrons held in the core, so their moment and levels are left out. Its PAW file is pslibrary's, regenerated with an added f projector that was set by agreement with VASP.", "A partly filled 5f shell has several states in r²SCAN, and a calculation can end in one that is up to 0.1 eV per atom above the lowest, with another gap and another ranking of the magnetic orders.", "r²SCAN puts the filled 5f levels of plutonium too high and the empty ones too low, so the real gap may be much wider than r²SCAN's, as it was by 1.5 to 2 eV in our tests of three dioxides.", "With spin–orbit coupling a gap in r²SCAN is usually too narrow, so it needn't be nearer the real one than the gap without.", "The ground state's values with spin–orbit coupling are our DFT code's without it, plus the changes that VASP finds in r²SCAN, since our DFT code can't add it with our PAW files that hold 4f electrons in the core.", "r²SCAN can choose the wrong magnetic order, or give one to a crystal that really has none."], "caution": "Some of these results are doubtful; see the notes after them.", "values": {"refractive_index_at_long_wavelengths": 2.11, "electronic_permittivity": 4.46, "refractive_index_at_589_nm": 2.23, "abbe_number": 11, "onset_of_direct_absorption_at_1_per_μm_eV": 3.3, "onset_above_band_gap_eV": 0.02, "onset_of_direct_absorption_at_10_per_μm_eV": 3.33, "direct_absorption_at_589_nm_per_μm": 0, "efficiency_of_an_ideal_solar_cell_0.5_μm_thick_by_direct_absorption_percent": 2.2}, "structure": {"cell": {"a": 8.637}, "sites": [["K", "8c", 0.25, 0.25, 0.25], ["Pm", "4a", 0, 0, 0], ["Pu", "4b", 0.5, 0.5, 0.5], ["O", "24e", 0.2684, 0, 0]], "relaxed_in": "r²SCAN", "starting_structure": "a calculated one from the Alexandria database"}, "ground_state": {"method": "r²SCAN", "program": "our DFT code", "energy_above_hull_meV_per_atom": 0, "magnetic_order_without_4f_moments": "antiferromagnetic"}, "notes_on_the_results": {"notes": ["Every transition is moved up by 1.08 eV, which makes the least direct gap 3.30 eV, as in HSE06. The band gap in HSE06 is 3.28 eV, and without phonons nothing is absorbed between the two.", "The transition across r²SCAN's least direct gap is weak: its Kane energy 2|p|²/m is 0.03 eV, as a mean over polarisations. That is summed over the 2 transitions within about 0.03 eV of the lowest. The first transition at that point whose mean Kane energy is 1 eV or more lies 2.60 eV higher. But absorption is strong just above that gap, so the transition across the least direct gap doesn't describe the edge.", "Up to 10 eV, the mean ε₂, smoothed by 0.1 eV, has 6 peaks, of which the lowest in energy and the most prominent are 5.4 at 3.6 eV, 3.6 at 4.6 eV, 8.0 at 6.1 eV and 4.0 at 8.5 eV.", "In a magnet one shift for all transitions is crude, and those within an ion's own shell, which colour many such crystals, are missing. With Pu, spin–orbit coupling could lower the edge by anything from almost nothing to about 1.2 eV, and no value from this spectrum is corrected for that. If p, d or f levels of Pu form a band edge, spin–orbit coupling mixes them, which can brighten a weak or forbidden transition, though not one that parity forbids. The 4f electrons of Pm are held in the core, so every transition from or to them is missing, and the real crystal can absorb light below these onsets. r²SCAN misplaces the f levels of Pu, so the transitions from or to them are unreliable.", "The order of its spins splits polarisations that the given structure makes alike, so the spread of the onsets is unsure, and the birefringence may owe something to that order.", "The remaining notes are on the crystal's structure and ground state.", "The ground state's moments on plutonium are the spins alone, without the orbital moments that spin–orbit coupling brings. The real moments on plutonium, and their order, may be quite different, or they may vanish.", "The ground state's band edges weren't searched for again with spin–orbit coupling, so its gap with that may be too wide."]}, "run_times": {"this_property": ["Our DFT code, HSE06 single point with band energies, 2 runs (20 atoms, 25 k-points, bands at 7 k-points, spin-polarised): 4.7 to 5.2 min each on 16 vCPUs (Intel Xeon).", "Our DFT code, PBEsol+U single point, 2 runs (20 atoms, 16 k-points, spin-polarised): 6 to 7 s each on 4 vCPUs (AMD EPYC).", "Our DFT code, PBEsol+U search for the lowest filling of the orbitals (20 atoms, 16 k-points, spin-polarised, light settings): 16 s on 4 vCPUs (AMD EPYC).", "Our DFT code, r²SCAN single point with independent-particle optics, 2 runs (20 atoms, 108 k-points, spin-polarised): 17 s (1 k-point for the optics, 64 empty bands) and 4.6 min (100 empty bands, k·p interpolation between the k-points) on 16 vCPUs.", "Together these used 4.0 vCPU-hours."]}}